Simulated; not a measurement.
{"formula": "MoS2", "space_group": "P6_3/mmc", "property": "point defect", "of": {"defect": "Mo on S's site"}, "method": {"name": "HSE06 supercell at one k-point, with the atoms held where r²SCAN+rVV10 left them after a search in PBEsol, and corrected for its size", "program": "VASP 6.6.1, with our DFT code for the band gap and the permittivities, and pydefect 0.10.1 for the correction", "known_error": "This sort of defect wasn't checked systematically, but donors' levels deeper than 0.1 eV were 0.3 eV from measured ones on average, and anion vacancies' 0.5 eV."}, "notes": ["Charges from +2 to −2 were calculated, in a supercell of 54 atoms whose images lie 9.5 Å apart. There, at one k-point, VASP relaxed 13 defect structures with PBEsol, and then, with r²SCAN+rVV10, the best at each charge that the defect held. A relaxation stops, often at its first step in the second functional, once it is predicted to gain under 4 meV more in the first or 8 meV in the second, and that gain is counted. One that runs out of steps may have up to 50 meV left. The size correction (after Kumagai and Oba) uses a static permittivity of 5.8 to 14.8 by axis.", "Where Mo has a partly filled d or f shell, its levels are less sure, since its structures and spins are r²SCAN's, and a hybrid too can misplace such a shell.", "An electron that might trap itself beside it wasn't sought. Only the nearest neighbours are listed, so longer bonds may be left out."], "caution": "Some of these results are doubtful; see the notes after them.", "values": {"host_band_gap_eV": 1.47, "stable_charges": null, "transition_levels": [{"charges": "+1/0", "above_valence_band_eV": 0.94, "below_conduction_band_eV": 0.53}]}, "structure": {"cell": {"a": 3.173, "c": 12.435}, "sites": [["Mo", "2c", "1/3", "2/3", 0.25], ["S", "4f", "1/3", "2/3", 0.6249]], "relaxed_in": "r²SCAN+rVV10", "starting_structure": "a measured one from the Crystallography Open Database"}, "ground_state": {"method": "r²SCAN+rVV10", "program": "our DFT code", "energy_above_hull_meV_per_atom": 0, "magnetic_order": "none"}, "notes_on_the_results": {"notes": ["VASP then ran HSE06 on four of the defect's structures and on the perfect cell, with the atoms held. Those are the states that were stable in r²SCAN or might become so, and the hybrid hasn't tested any other charge. The valence-band top is the perfect cell's highest level, moved by r²SCAN's step from its k-point to the true top, and the gap of 1.5 eV is HSE06's by our DFT code.", "The study in r²SCAN has these doubts. A separate search, for the crystal's doping limits, found this defect lower, with a formation energy at the valence-band top of 4.27 eV at a charge of −1 and 9.22 eV at −4. So which charges are stable isn't settled, nor is any level or energy that this undercuts. The hybrid ran only on its structures, so a level beside a charge of −1 and −4 isn't settled here either.", "As the Fermi level rises through the gap, the defect's charge seems to go from +1 to 0. (+1/0) lies 0.94 eV above the valence-band top and 0.53 eV below the conduction-band bottom. No negative state was found to be stable in the gap (though the crossing (0/−1) lies only 0.04 eV inside the conduction band).", "Counting from the valence-band top, the study from r²SCAN+rVV10's energies, in the same gap, has (+1/0) at 0.83 eV. Not all of that study's levels are settled.", "At a charge of 0, it has 3 S at 2.42 to 2.47 Å and 1 Mo at 2.57 Å, where S had 3 Mo at 2.40 Å, and lies 1.2 Å off the site. At a charge of +1, with one unpaired electron and 62% of the atoms' spin on one Mo, it has 3 S at 2.51 to 2.57 Å and 1 Mo at 2.59 Å, where S had 3 Mo at 2.40 Å, and lies 1.0 Å off the site.", "The remaining notes are on the crystal's structure and ground state.", "At its size, the gap in r²SCAN+rVV10 is typically 20 to 40% too narrow, by our tests, and can be under half the real one."]}, "run_times": {"this_property": ["Our DFT code, r²SCAN single point, 2 runs (6 atoms): 2 s (98 k-points) and 8 s (432 k-points) on 4 vCPUs (Intel Xeon).", "Our DFT code, r²SCAN single point with band energies, 4 runs (6 atoms): from 2 s (98 k-points, bands at 21 k-points) to 5 s (98 k-points, bands at 79 k-points) on 4 vCPUs (Intel Xeon), summing to 11 s.", "Our DFT code, HSE06 single point with band energies (6 atoms, 243 k-points, bands at 2 k-points): 96 s on 16 vCPUs (Intel Xeon).", "Our DFT code, r²SCAN DFPT Γ-point phonons, permittivity and Born charges with their ground state (6 atoms, 243 k-points, 400-point k-mesh for the field's response in a reduced basis): 42 s on 16 vCPUs (AMD EPYC).", "pydefect, finite-size charge corrections, 18 runs: 2 to 3 s each on 4 vCPUs (Intel Xeon), summing to 40 s.", "Its runs, timed or not, include those on the perfect crystal, and the semilocal search for the defect's structures."]}}